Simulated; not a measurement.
{"formula": "Rb2U2TiSe6", "space_group": "C2/m", "property": "orbital make-up of the electronic states", "method": {"name": "r²SCAN+rVV10, with Löwdin's projections of the states", "program": "our DFT code", "known_error": "In our tests on 61 crystals, our DFT code and VASP agreed within 0.05 eV on a centre and 1 point on a share nine times in ten, but another choice of orbitals often changes a share by 10 to 60% of itself, and typically moves a centre by 0.1 eV, or by 0.3 for an early metal's d and 0.7 for a metal's p."}, "notes": ["Our DFT code projects the states on free atoms' orbitals, made orthogonal by Löwdin's method, and our own script averages over energy, so counts and shares are approximate.", "A shell's centre is the mean energy of the middle 80% of its filled states, over all its element's atoms, and its marks are the means around their 10% and 90% points. Its count includes its share of the bonds, so a formally empty shell has one too.", "Energies are from the Fermi level, and states are counted down to −12 eV, or −17 for Rb 4p, U 6d, Ti 3d and Se 4p. A shell may have gaps between its marks, so its centre is a mean and needn't be a level. Weight in a distant band can pull a mark far out, and the centre too.", "In reality the 5f states of U are much changed by spin–orbit coupling and by correlation, which are left out, so their figures are only a rough guide.", "Densities of states are of both spins, and are converged to about 5%, except beside narrow peaks and in dips. Those at the Fermi level are averaged over about 0.1 eV, so beside a steep edge they take in its tail.", "The empty d shell of Rb isn't projected on, though those of Ca, Sr and Ba are. So the other atoms' figures take in part of that weight, and can read up to about a fifth higher than they would beside one of those three.", "The rest of the states lies in shells that aren't named, such as most elements' outer s, or in no orbital, as between the atoms. Most metals' empty p shells aren't projected on, so their neighbours' counts and shares take in part of that weight.", "The d shell of U is wide enough to take in part of the neighbours' states, so its weight in the filled states and at the Fermi level can be too high.", "These states are calculated without spin–orbit coupling, which would split Rb 4p and Se 4p.", "The remaining notes are on the crystal's structure and ground state.", "A partly filled 5f shell has several states in r²SCAN, and a calculation can end in one that is up to 0.1 eV per atom above the lowest, with another gap and another ranking of the magnetic orders.", "The ground state's moments on uranium are the spins alone, without the orbital moments that spin–orbit coupling brings. The real moments on uranium, and their order, may be quite different, or they may vanish.", "r²SCAN puts the filled 5f levels of uranium too high and the empty ones too low, which can close a gap, and then makes its magnetic order unreliable.", "Without a U, r²SCAN+rVV10 can turn an insulating sulfide or selenide with moments into a metal, as r²SCAN did GaV₄S₈ in our tests, though most such metals had no gap in HSE06 either.", "r²SCAN+rVV10 can give a metal moments that are too large, or that the real one lacks, and can choose the wrong order."], "caution": "The crystal's structure or ground state is in some doubt; see the notes after the results.", "values": {"filled_shells": {"Rb 4p": {"electrons_per_atom": 6.0, "centre_eV": -12.08, "lower_mark_eV": -12.5, "upper_mark_eV": -11.9}, "U 6d": {"electrons_per_atom": 2.3, "centre_eV": null, "lower_mark_eV": null, "upper_mark_eV": -2.2}, "U 5f": {"electrons_per_atom": 3.0, "centre_eV": -0.93, "lower_mark_eV": -2.7, "upper_mark_eV": -0.3}, "Ti 3d": {"electrons_per_atom": 2.6, "centre_eV": -2.12, "lower_mark_eV": -5.0, "upper_mark_eV": -0.2}, "Se 4p": {"electrons_per_atom": 4.6, "centre_eV": -3.18, "lower_mark_eV": -4.4, "upper_mark_eV": -2.2}}, "states_at_the_fermi_level_per_eV_per_atom": 0.24, "mean_states_per_eV_per_atom_in_ranges_from_the_fermi_level": {"−1.5 to 0 eV": 0.36, "−0.3 to 0 eV": 0.41, "0 to 0.3 eV": 0.28, "0 to 1.5 eV": 0.81}, "shares_at_the_fermi_level_percent": {"U 5f": 49, "Ti 3d": 28, "Se 4p": 11, "U 6d": 9, "the rest": 3}, "states_at_the_fermi_level_per_eV_per_atom_of_its_element": {"U 6d": 0.11, "U 5f": 0.65, "Ti 3d": 0.75, "Se 4p": 0.049}}, "structure": {"cell": {"a": 7.081, "b": 12.118, "c": 8.415, "beta": 106.67}, "sites": [["Rb", "4g", 0, 0.1706, 0], ["U", "4h", 0, 0.333, 0.5], ["Ti", "2c", 0, 0, 0.5], ["Se", "4i", 0.2493, 0, 0.3103], ["Se", "8j", 0.2248, 0.1574, 0.6919]], "relaxed_in": "r²SCAN+rVV10", "starting_structure": "a calculated one from the Alexandria database"}, "ground_state": {"method": "r²SCAN+rVV10", "program": "our DFT code", "energy_above_hull_meV_per_atom": 25, "magnetic_order": "ferromagnetic", "kind_of_order_is_decided_in_this_method": false}, "notes_on_the_results": {"notes": ["Part of U 6d lies far down, among the s bands, which pull its lower mark down to −13.3 eV, and can pull its centre too, which comes out at −4.78 eV, so neither is given as a value.", "Within 1.5 eV of the Fermi level the density of states, per eV and atom and averaged over about 0.1 eV, is highest (1.97) at the upper end of that range. Unaveraged, it is under 0.002, as in a gap or a very light band, from about −1.72 to −0.87 eV.", "The remaining notes are on the crystal's structure and ground state.", "The magnetic order is undecided, since the lowest states are too close to rank with confidence."]}, "run_times": {"this_property": ["Our DFT code, r²SCAN+rVV10 single point with density of states (11 atoms, 180 k-points, 968-point k-mesh for the density of states, spin-polarised): 5.7 min on 16 vCPUs (Intel Xeon)."]}}